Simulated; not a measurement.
{"formula": "Cd2SnGeAs4", "space_group": "I-4", "property": "infrared spectrum", "method": {"name": "r²SCAN+rVV10, from the harmonic vibrations at Γ and the Born charges, with the response to a field in r²SCAN", "program": "dft", "known_error": "In our tests of r²SCAN on 200 measured infrared and Raman lines of 41 crystals, half of the frequencies were within 1.6% and nine in ten within 7%, soft ones worst, but no intensity was compared with a measurement."}, "notes": ["By symmetry, the optical modes are 3A, seen in Raman spectra alone; and 6B + 6E, seen in both Raman and infrared spectra.", "The lines are at their harmonic, transverse frequencies. Stability away from Γ wasn't calculated. Only some are described one by one, mostly the strongest. Intensities are areas, averaged over directions and for a mole of the formula as it's written. A relative one has the largest as 100. Brackets give the direction of the field that is absorbed. Only the main shares of the kinetic energy are given. A line with no motion named may still stretch bonds."], "caution": "Some of these results are doubtful; see the notes after them.", "values": {"infrared_active_lines": 12, "strongest_line_cm-1": null}, "structure": {"cell": {"a": 6.033, "c": 11.619}, "sites": [["Cd", "2a", 0, 0, 0], ["Cd", "2c", 0, 0.5, 0.25], ["Sn", "2b", 0, 0, 0.5], ["Ge", "2d", 0, 0.5, 0.75], ["As", "8g", 0.2338, 0.2639, 0.6306]], "relaxed_in": "r²SCAN+rVV10", "starting_structure": "a calculated one from the Materials Project"}, "ground_state": {"method": "r²SCAN+rVV10", "program": "dft", "energy_above_hull_meV_per_atom": 3, "magnetic_order": "none"}, "notes_on_the_results": {"notes": ["In r²SCAN+rVV10 the gap is only 0.07 eV, which is too small for us to rely on the response to a field. The response to a field didn't converge with the k-points. The DFT code puts the error of ε∞ at 32. So the spectrum's numbers are only as calculated, and none but the number of lines counts as a value.", "Of the other modes, the infrared spectrum allows those at 63, 69 and 232 cm⁻¹, and forbids those at 181, 186 and 202 cm⁻¹.", "The Born charges, as means over directions and each element's atoms, are 2.22 for Cd, 2.43 for Sn, 2.07 for Ge and −2.24 for As.", "The highest longitudinal wave lies at 265 cm⁻¹.", "Spin–orbit coupling closes the gap in r²SCAN+rVV10, so these values, which leave it out, may be far off.", "The remaining notes are on the crystal's structure and ground state.", "In r²SCAN+rVV10, a gap as narrow as this crystal's is often half the real one, or less."]}, "run_times": {"this_property": ["r²SCAN+rVV10 finite-difference Γ-point phonons with their ground state (8 atoms, 200 k-points): 3.8 min on 16 vCPUs (AMD EPYC).", "r²SCAN DFPT permittivity and Born charges with their ground state (8 atoms, 200 k-points, 800-point k-mesh for the field's response in a reduced basis): 4.8 min on 16 vCPUs (AMD EPYC).", "r²SCAN DFPT permittivity and Born charges with their ground state (8 atoms, 800 k-points, 2,560-point k-mesh for the field's response in a reduced basis): 22 min on 32 vCPUs (AMD EPYC).", "Together these used 14 vCPU-hours."]}}